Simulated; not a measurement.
{"formula": "LaPd2Ga3", "space_group": "P6/mmm", "property": "Bader charges", "method": {"name": "r²SCAN, with Bader's analysis of the density", "program": "our DFT code", "known_error": "In our tests on over 100 crystals, our DFT code's and VASP's mean charges of an element differed by 0.01 e in the median, and by about 0.3 e at most, in perchlorates, where our DFT code's match a calculation with all the electrons."}, "notes": ["A Bader charge is not an oxidation state: in a salt it's usually smaller, and in an alloy it also counts how the atoms share the space.", "Our own script averages the atoms' charges, and gives any maximum of the density on a bond between two like atoms of a non-metal or metalloid to those atoms.", "Electrons between the atoms, as in an electride, count as an atom's unless the density has a maximum there."], "structure": {"cell": {"a": 5.432, "c": 4.306}, "sites": [["La", "1a", 0, 0, 0], ["Pd", "2c", "1/3", "2/3", 0], ["Ga", "3g", 0.5, 0, 0.5]], "relaxed_in": "r²SCAN", "starting_structure": "a measured one from the Crystallography Open Database"}, "values": {"mean_charges_e": {"La": 1.53, "Pd": -0.74, "Ga": -0.02}, "mean_basin_volumes_Å3": {"La": 21.6, "Pd": 18.9, "Ga": 16.9}}, "ground_state": {"method": "r²SCAN", "program": "our DFT code", "energy_above_hull_meV_per_atom": 20, "magnetic_order": "none"}, "run_times": {"this_property": ["Our DFT code, r²SCAN single point with Bader charges (6 atoms, 972 k-points): 10 s on 4 vCPUs (AMD EPYC)."]}}